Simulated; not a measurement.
{"formula": "La5Pt2Au2", "space_group": "Cmce", "property": "plasma frequency and Fermi velocity", "method": {"name": "r²SCAN", "program": "The DFT code and BoltzTraP2 26.3.1", "known_error": "In our tests on 28 metals, its plasma frequencies missed the measured ones by 13% in the median and were mostly too high, most of all in the magnets Fe and FeSn, at 1.7 and 2.6 times the measured."}, "notes": ["BoltzTraP2 interpolated the bands from 3762 irreducible k-points. The sums over the Fermi surface are at 300 K, without spin–orbit coupling. The plasma frequency is Drude's, unscreened. All electrons are taken to have one mean free path λ, which isn't calculated. Correlations that make electrons heavier are left out."], "structure": {"cell": {"a": 16.099, "b": 7.757, "c": 8.033}, "sites": [["La", "4a", 0, 0, 0], ["La", "16g", 0.1325, 0.1659, 0.3308], ["Pt", "8f", 0, 0.1328, 0.6312], ["Au", "8d", 0.2076, 0, 0]], "relaxed_in": "r²SCAN", "starting_structure": "a calculated one from the Alexandria database"}, "values": {"plasma_frequency_eV": 2.2, "rms_fermi_velocity_1e5_m_per_s": 2.32, "resistivity_times_mean_free_path_1e-16_ohm_m2": 26.0, "lowest_plasma_frequency_eV": 1.95, "highest_plasma_frequency_eV": 2.42, "resistivity_times_mean_free_path_along_best_axis_1e-16_ohm_m2": 22.2, "resistivity_times_mean_free_path_along_worst_axis_1e-16_ohm_m2": 32.4}, "ground_state": {"method": "r²SCAN", "program": "dft", "energy_above_hull_meV_per_atom": 42, "magnetic_order": "none"}, "notes_on_the_results": {"notes": ["The plasma frequency is 2.42 eV along c, 2.21 along a and 1.95 along b, with a root mean square of 2.20. On their own k-mesh, these sums have 0.96 states per eV and atom at the Fermi level.", "The resistivity times λ is 22.2 × 10⁻¹⁶ Ω m² along c, 25.3 along a and 32.4 along b, with a harmonic mean of 26.0."]}, "run_times": {"this_property": ["r²SCAN single point with band energies, 16 runs (18 atoms, 90 k-points): from 26 s (bands at 36 k-points) to 3.4 min (bands at 676 k-points) on 16 vCPUs (Intel Xeon), summing to 36 min.", "BoltzTraP2, band interpolation and Boltzmann transport, 5 runs (18 atoms, 12 bands): from 2 s (207 irreducible k-points) to 11 s (1,352 irreducible k-points) on 4 vCPUs (AMD EPYC), summing to 23 s.", "BoltzTraP2, band interpolation and Boltzmann transport (18 atoms, 12 bands, 3,762 irreducible k-points): 51 s on 32 vCPUs (AMD EPYC).", "Together these used 10 vCPU-hours."]}}